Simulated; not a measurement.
{"series": "A film of tetragonal (P4mm) PbTiO₃ (001), 25 cation planes thick, at the polar bulk's lattice, between Pt(001) electrodes", "what_changes": "the film's endings", "about": "These values are gathered from the members' own records, and the series may have further members that aren't given here. A pair of members is compared in the methods that have both. The methods disagree on it if two put it in opposite orders, each by more than any stated margin, and it's otherwise too close to tell if one is within that margin. Signs are counted likewise. A percentage is null where the mean size is within the margin. Agreement between methods doesn't show that they're right.", "quantities": [{"quantity": "the electron barrier at the top electrode, with the polarisation pointing towards it, with HSE06's band edges, in eV", "methods_and_checks": ["Each is a shorted, periodic stack at 0 K, relaxed in r²SCAN+rVV10 in VASP from one domain, with interfaces that the learned potential PET-MAD proposed. The other methods are single points on that structure. The electrodes are strained onto the film, by amounts and in cells that can differ between members. An alloy is one ordered arrangement. A stack with an electrode of pure Fe, Co or Ni has collinear spin, and any other has no spin, even if it's magnetic. A barrier is the distance from the Fermi level to the film's band edge, extrapolated to its outermost cations along the straight line of the electrostatic potential at its middle's atoms, whose slope is the field. In a polar (001) fluorite that line is fitted with a tail from each face, which falls to 31% a plane, so its field is the one that the middle would have without the faces' distortions. The values with HSE06's edges are r²SCAN+rVV10's, moved by HSE06's shift of the edge in the film's bulk, so for one bulk their changes are r²SCAN+rVV10's own. These ideal interfaces miss our marks against measured ones, which are rough, oxidised and full of defects. Our 52 barriers with HSE06's edges are a mean of 0.6 eV (28%) off, counting three that we couldn't calculate as wholly wrong, and their changes between electrodes 0.47 eV (94%), with 71% of signs right. In GaN the Fermi level always came out too near the valence band, by up to 1.2 eV. In our own tests, HSE06 in the whole stack differed from its edges alone by a mean of 0.15 eV, and by up to 0.7 (25%). An electrode twice as thick moved two stacks' barriers by up to 0.07 eV (3%), and Quantum ESPRESSO matched VASP's PBEsol barriers to a mean of 0.01 eV (under 1%). Faces of nearly the same energy can have very different barriers, and the search can miss a lower one. Between HfO₂, Hf₀.₅Zr₀.₅O₂ and ZrO₂ on one electrode, beyond the usual shift between those films, 30% of the barriers differed by over 0.25 eV (14% of their mean), and the worst by 2.5 eV, which can reverse the change on switching. So such a difference may come from the face that was found, and not from the film or electrode."], "members": [{"member": "ending in PbO", "HSE06's edges on r²SCAN+rVV10's line-up": 1.43}, {"member": "ending in TiO₂", "note": "It has doubts on a band edge that may pin a lower method.", "HSE06's edges on r²SCAN+rVV10's line-up": 0.97}]}, {"quantity": "the electron barrier at the top electrode, with the polarisation pointing towards it, in eV", "methods_and_checks": ["Each is a shorted, periodic stack at 0 K, relaxed in r²SCAN+rVV10 in VASP from one domain, with interfaces that the learned potential PET-MAD proposed. The other methods are single points on that structure. The electrodes are strained onto the film, by amounts and in cells that can differ between members. An alloy is one ordered arrangement. A stack with an electrode of pure Fe, Co or Ni has collinear spin, and any other has no spin, even if it's magnetic. A barrier is the distance from the Fermi level to the film's band edge, extrapolated to its outermost cations along the straight line of the electrostatic potential at its middle's atoms, whose slope is the field. In a polar (001) fluorite that line is fitted with a tail from each face, which falls to 31% a plane, so its field is the one that the middle would have without the faces' distortions. These ideal interfaces miss our marks against measured ones, which are rough, oxidised and full of defects. Our 52 barriers with HSE06's edges are a mean of 0.6 eV (28%) off, counting three that we couldn't calculate as wholly wrong, and their changes between electrodes 0.47 eV (94%), with 71% of signs right. In GaN the Fermi level always came out too near the valence band, by up to 1.2 eV. In our own tests, HSE06 in the whole stack differed from its edges alone by a mean of 0.15 eV, and by up to 0.7 (25%). An electrode twice as thick moved two stacks' barriers by up to 0.07 eV (3%), and Quantum ESPRESSO matched VASP's PBEsol barriers to a mean of 0.01 eV (under 1%). Faces of nearly the same energy can have very different barriers, and the search can miss a lower one. Between HfO₂, Hf₀.₅Zr₀.₅O₂ and ZrO₂ on one electrode, beyond the usual shift between those films, 30% of the barriers differed by over 0.25 eV (14% of their mean), and the worst by 2.5 eV, which can reverse the change on switching. So such a difference may come from the face that was found, and not from the film or electrode."], "members": [{"member": "ending in PbO", "r²SCAN+rVV10": 0.91, "PBEsol": 0.73, "LDA": 0.66, "RPBE": 0.74, "TASK": 1.1}, {"member": "ending in TiO₂", "note": "It has doubts on a band edge that may pin a lower method.", "r²SCAN+rVV10": 0.45, "PBEsol": 0.27, "LDA": 0.22, "RPBE": 0.31, "TASK": 0.61}], "agreement": {"margin": 0.05, "all methods": {"on_each_member's_sign": {"agree": 2, "disagree": 0}, "on_each_pair's_order": {"agree": 1, "disagree": 0}}, "PBEsol against r²SCAN+rVV10": {"on_each_member's_sign": {"agree": 2, "disagree": 0}, "on_each_pair's_order": {"agree": 1, "disagree": 0}, "mean_difference": -0.18, "mean_absolute_difference_as_percent_of_the_mean_size": 26.5, "mean_absolute_difference_in_changes_between_members_as_percent_of_their_mean_size": 0.0}, "LDA against r²SCAN+rVV10": {"on_each_member's_sign": {"agree": 2, "disagree": 0}, "on_each_pair's_order": {"agree": 1, "disagree": 0}, "mean_difference": -0.24, "mean_absolute_difference_as_percent_of_the_mean_size": 35.3, "mean_absolute_difference_in_changes_between_members_as_percent_of_their_mean_size": 4.3}, "RPBE against r²SCAN+rVV10": {"on_each_member's_sign": {"agree": 2, "disagree": 0}, "on_each_pair's_order": {"agree": 1, "disagree": 0}, "mean_difference": -0.155, "mean_absolute_difference_as_percent_of_the_mean_size": 22.8, "mean_absolute_difference_in_changes_between_members_as_percent_of_their_mean_size": 6.5}, "TASK against r²SCAN+rVV10": {"on_each_member's_sign": {"agree": 2, "disagree": 0}, "on_each_pair's_order": {"agree": 1, "disagree": 0}, "mean_difference": 0.175, "mean_absolute_difference_as_percent_of_the_mean_size": 25.7, "mean_absolute_difference_in_changes_between_members_as_percent_of_their_mean_size": 6.5}}}, {"quantity": "the electron barrier at the top electrode, with the polarisation pointing away from it, with HSE06's band edges, in eV", "methods_and_checks": ["Each is a shorted, periodic stack at 0 K, relaxed in r²SCAN+rVV10 in VASP from one domain, with interfaces that the learned potential PET-MAD proposed. The other methods are single points on that structure. The electrodes are strained onto the film, by amounts and in cells that can differ between members. An alloy is one ordered arrangement. A stack with an electrode of pure Fe, Co or Ni has collinear spin, and any other has no spin, even if it's magnetic. A barrier is the distance from the Fermi level to the film's band edge, extrapolated to its outermost cations along the straight line of the electrostatic potential at its middle's atoms, whose slope is the field. In a polar (001) fluorite that line is fitted with a tail from each face, which falls to 31% a plane, so its field is the one that the middle would have without the faces' distortions. The values with HSE06's edges are r²SCAN+rVV10's, moved by HSE06's shift of the edge in the film's bulk, so for one bulk their changes are r²SCAN+rVV10's own. These ideal interfaces miss our marks against measured ones, which are rough, oxidised and full of defects. Our 52 barriers with HSE06's edges are a mean of 0.6 eV (28%) off, counting three that we couldn't calculate as wholly wrong, and their changes between electrodes 0.47 eV (94%), with 71% of signs right. In GaN the Fermi level always came out too near the valence band, by up to 1.2 eV. In our own tests, HSE06 in the whole stack differed from its edges alone by a mean of 0.15 eV, and by up to 0.7 (25%). An electrode twice as thick moved two stacks' barriers by up to 0.07 eV (3%), and Quantum ESPRESSO matched VASP's PBEsol barriers to a mean of 0.01 eV (under 1%). Faces of nearly the same energy can have very different barriers, and the search can miss a lower one. Between HfO₂, Hf₀.₅Zr₀.₅O₂ and ZrO₂ on one electrode, beyond the usual shift between those films, 30% of the barriers differed by over 0.25 eV (14% of their mean), and the worst by 2.5 eV, which can reverse the change on switching. So such a difference may come from the face that was found, and not from the film or electrode."], "members": [{"member": "ending in PbO", "HSE06's edges on r²SCAN+rVV10's line-up": 1.78}, {"member": "ending in TiO₂", "note": "It has doubts on a band edge that may pin a lower method.", "HSE06's edges on r²SCAN+rVV10's line-up": 1.42}]}, {"quantity": "the electron barrier at the top electrode, with the polarisation pointing away from it, in eV", "methods_and_checks": ["Each is a shorted, periodic stack at 0 K, relaxed in r²SCAN+rVV10 in VASP from one domain, with interfaces that the learned potential PET-MAD proposed. The other methods are single points on that structure. The electrodes are strained onto the film, by amounts and in cells that can differ between members. An alloy is one ordered arrangement. A stack with an electrode of pure Fe, Co or Ni has collinear spin, and any other has no spin, even if it's magnetic. A barrier is the distance from the Fermi level to the film's band edge, extrapolated to its outermost cations along the straight line of the electrostatic potential at its middle's atoms, whose slope is the field. In a polar (001) fluorite that line is fitted with a tail from each face, which falls to 31% a plane, so its field is the one that the middle would have without the faces' distortions. These ideal interfaces miss our marks against measured ones, which are rough, oxidised and full of defects. Our 52 barriers with HSE06's edges are a mean of 0.6 eV (28%) off, counting three that we couldn't calculate as wholly wrong, and their changes between electrodes 0.47 eV (94%), with 71% of signs right. In GaN the Fermi level always came out too near the valence band, by up to 1.2 eV. In our own tests, HSE06 in the whole stack differed from its edges alone by a mean of 0.15 eV, and by up to 0.7 (25%). An electrode twice as thick moved two stacks' barriers by up to 0.07 eV (3%), and Quantum ESPRESSO matched VASP's PBEsol barriers to a mean of 0.01 eV (under 1%). Faces of nearly the same energy can have very different barriers, and the search can miss a lower one. Between HfO₂, Hf₀.₅Zr₀.₅O₂ and ZrO₂ on one electrode, beyond the usual shift between those films, 30% of the barriers differed by over 0.25 eV (14% of their mean), and the worst by 2.5 eV, which can reverse the change on switching. So such a difference may come from the face that was found, and not from the film or electrode."], "members": [{"member": "ending in PbO", "r²SCAN+rVV10": 1.26, "PBEsol": 1.05, "LDA": 1.0, "RPBE": 1.09, "TASK": 1.55}, {"member": "ending in TiO₂", "note": "It has doubts on a band edge that may pin a lower method.", "r²SCAN+rVV10": 0.89, "PBEsol": 0.7, "LDA": 0.66, "RPBE": 0.74, "TASK": 1.12}], "agreement": {"margin": 0.05, "all methods": {"on_each_member's_sign": {"agree": 2, "disagree": 0}, "on_each_pair's_order": {"agree": 1, "disagree": 0}}, "PBEsol against r²SCAN+rVV10": {"on_each_member's_sign": {"agree": 2, "disagree": 0}, "on_each_pair's_order": {"agree": 1, "disagree": 0}, "mean_difference": -0.2, "mean_absolute_difference_as_percent_of_the_mean_size": 18.6, "mean_absolute_difference_in_changes_between_members_as_percent_of_their_mean_size": 5.4}, "LDA against r²SCAN+rVV10": {"on_each_member's_sign": {"agree": 2, "disagree": 0}, "on_each_pair's_order": {"agree": 1, "disagree": 0}, "mean_difference": -0.245, "mean_absolute_difference_as_percent_of_the_mean_size": 22.8, "mean_absolute_difference_in_changes_between_members_as_percent_of_their_mean_size": 8.1}, "RPBE against r²SCAN+rVV10": {"on_each_member's_sign": {"agree": 2, "disagree": 0}, "on_each_pair's_order": {"agree": 1, "disagree": 0}, "mean_difference": -0.16, "mean_absolute_difference_as_percent_of_the_mean_size": 14.9, "mean_absolute_difference_in_changes_between_members_as_percent_of_their_mean_size": 5.4}, "TASK against r²SCAN+rVV10": {"on_each_member's_sign": {"agree": 2, "disagree": 0}, "on_each_pair's_order": {"agree": 1, "disagree": 0}, "mean_difference": 0.26, "mean_absolute_difference_as_percent_of_the_mean_size": 24.2, "mean_absolute_difference_in_changes_between_members_as_percent_of_their_mean_size": 16.2}}}, {"quantity": "the upward polarisation in the film's middle, as a share of the bulk's at the same strain, after relaxing from the upward state", "methods_and_checks": ["Each is a shorted, periodic stack at 0 K, relaxed in r²SCAN+rVV10 in VASP from one domain, with interfaces that the learned potential PET-MAD proposed. The other methods are single points on that structure. The electrodes are strained onto the film, by amounts and in cells that can differ between members. An alloy is one ordered arrangement. A stack with an electrode of pure Fe, Co or Ni has collinear spin, and any other has no spin, even if it's magnetic. The barriers' changes on switching also miss our mark. Eight are a mean of 0.7 eV (130%) from measured ones, which is worse than guessing no change. SrRuO₃'s screening length on BaTiO₃ is 2.1 and 3.4 times two measured ones. An electrode twice as thick moved two stacks' changes by 0.05 eV (14 and 10%). Faces of nearly the same energy can have very different barriers, and the search can miss a lower one. Between HfO₂, Hf₀.₅Zr₀.₅O₂ and ZrO₂ on one electrode, beyond the usual shift between those films, 30% of the barriers differed by over 0.25 eV (14% of their mean), and the worst by 2.5 eV, which can reverse the change on switching. So such a difference may come from the face that was found, and not from the film or electrode."], "members": [{"member": "ending in PbO", "r²SCAN+rVV10": 0.98}, {"member": "ending in TiO₂", "note": "It has doubts on a band edge that may pin a lower method.", "r²SCAN+rVV10": 0.97}]}, {"quantity": "the top electrode's electron barrier with the polarisation pointing away from it, less that with it pointing towards it, in eV", "methods_and_checks": ["Each is a shorted, periodic stack at 0 K, relaxed in r²SCAN+rVV10 in VASP from one domain, with interfaces that the learned potential PET-MAD proposed. The other methods are single points on that structure. The electrodes are strained onto the film, by amounts and in cells that can differ between members. An alloy is one ordered arrangement. A stack with an electrode of pure Fe, Co or Ni has collinear spin, and any other has no spin, even if it's magnetic. A barrier is the distance from the Fermi level to the film's band edge, extrapolated to its outermost cations along the straight line of the electrostatic potential at its middle's atoms, whose slope is the field. In a polar (001) fluorite that line is fitted with a tail from each face, which falls to 31% a plane, so its field is the one that the middle would have without the faces' distortions. A cubic electrode on a perovskite starts from one registry in both polarities, and otherwise each polarity has its own lowest interfaces. A change in their bonding can outweigh the imperfect screening, and reverse the sign. The barriers' changes on switching also miss our mark. Eight are a mean of 0.7 eV (130%) from measured ones, which is worse than guessing no change. SrRuO₃'s screening length on BaTiO₃ is 2.1 and 3.4 times two measured ones. An electrode twice as thick moved two stacks' changes by 0.05 eV (14 and 10%). Faces of nearly the same energy can have very different barriers, and the search can miss a lower one. Between HfO₂, Hf₀.₅Zr₀.₅O₂ and ZrO₂ on one electrode, beyond the usual shift between those films, 30% of the barriers differed by over 0.25 eV (14% of their mean), and the worst by 2.5 eV, which can reverse the change on switching. So such a difference may come from the face that was found, and not from the film or electrode."], "members": [{"member": "ending in PbO", "r²SCAN+rVV10": 0.35, "PBEsol": 0.31, "LDA": 0.34, "RPBE": 0.35, "TASK": 0.45}, {"member": "ending in TiO₂", "note": "It has doubts on a band edge that may pin a lower method.", "r²SCAN+rVV10": 0.45, "PBEsol": 0.44, "LDA": 0.44, "RPBE": 0.44, "TASK": 0.52}], "agreement": {"margin": 0.05, "all methods": {"on_each_member's_sign": {"agree": 2, "disagree": 0}, "on_each_pair's_order": {"agree": 1, "disagree": 0}}, "PBEsol against r²SCAN+rVV10": {"on_each_member's_sign": {"agree": 2, "disagree": 0}, "on_each_pair's_order": {"agree": 1, "disagree": 0}, "mean_difference": -0.025, "mean_absolute_difference_as_percent_of_the_mean_size": 6.2, "mean_absolute_difference_in_changes_between_members_as_percent_of_their_mean_size": 30.0}, "LDA against r²SCAN+rVV10": {"on_each_member's_sign": {"agree": 2, "disagree": 0}, "on_each_pair's_order": {"agree": 1, "disagree": 0}, "mean_difference": -0.01, "mean_absolute_difference_as_percent_of_the_mean_size": 2.5, "mean_absolute_difference_in_changes_between_members_as_percent_of_their_mean_size": 0.0}, "RPBE against r²SCAN+rVV10": {"on_each_member's_sign": {"agree": 2, "disagree": 0}, "on_each_pair's_order": {"agree": 1, "disagree": 0}, "mean_difference": -0.005, "mean_absolute_difference_as_percent_of_the_mean_size": 1.3, "mean_absolute_difference_in_changes_between_members_as_percent_of_their_mean_size": 10.0}, "TASK against r²SCAN+rVV10": {"on_each_member's_sign": {"agree": 2, "disagree": 0}, "on_each_pair's_order": {"agree": 1, "disagree": 0}, "mean_difference": 0.085, "mean_absolute_difference_as_percent_of_the_mean_size": 21.3, "mean_absolute_difference_in_changes_between_members_as_percent_of_their_mean_size": 30.0}}}, {"quantity": "the top electrode's effective screening length, in Å", "methods_and_checks": ["Each is a shorted, periodic stack at 0 K, relaxed in r²SCAN+rVV10 in VASP from one domain, with interfaces that the learned potential PET-MAD proposed. The other methods are single points on that structure. The electrodes are strained onto the film, by amounts and in cells that can differ between members. An alloy is one ordered arrangement. A stack with an electrode of pure Fe, Co or Ni has collinear spin, and any other has no spin, even if it's magnetic. A barrier is the distance from the Fermi level to the film's band edge, extrapolated to its outermost cations along the straight line of the electrostatic potential at its middle's atoms, whose slope is the field. In a polar (001) fluorite that line is fitted with a tail from each face, which falls to 31% a plane, so its field is the one that the middle would have without the faces' distortions. The effective screening length is ε₀ times the barrier's change on switching, over the displacement field's. A cubic electrode on a perovskite starts from one registry in both polarities, and otherwise each polarity has its own lowest interfaces. A change in their bonding can outweigh the imperfect screening, and reverse the sign. The barriers' changes on switching also miss our mark. Eight are a mean of 0.7 eV (130%) from measured ones, which is worse than guessing no change. SrRuO₃'s screening length on BaTiO₃ is 2.1 and 3.4 times two measured ones. An electrode twice as thick moved two stacks' changes by 0.05 eV (14 and 10%). Faces of nearly the same energy can have very different barriers, and the search can miss a lower one. Between HfO₂, Hf₀.₅Zr₀.₅O₂ and ZrO₂ on one electrode, beyond the usual shift between those films, 30% of the barriers differed by over 0.25 eV (14% of their mean), and the worst by 2.5 eV, which can reverse the change on switching. So such a difference may come from the face that was found, and not from the film or electrode."], "members": [{"member": "ending in PbO", "r²SCAN+rVV10": 0.017}, {"member": "ending in TiO₂", "note": "It has doubts on a band edge that may pin a lower method.", "r²SCAN+rVV10": 0.022}]}, {"quantity": "the field along the polarisation, in MV/cm", "methods_and_checks": ["Each is a shorted, periodic stack at 0 K, relaxed in r²SCAN+rVV10 in VASP from one domain, with interfaces that the learned potential PET-MAD proposed. The other methods are single points on that structure. The electrodes are strained onto the film, by amounts and in cells that can differ between members. An alloy is one ordered arrangement. A stack with an electrode of pure Fe, Co or Ni has collinear spin, and any other has no spin, even if it's magnetic. A barrier is the distance from the Fermi level to the film's band edge, extrapolated to its outermost cations along the straight line of the electrostatic potential at its middle's atoms, whose slope is the field. In a polar (001) fluorite that line is fitted with a tail from each face, which falls to 31% a plane, so its field is the one that the middle would have without the faces' distortions. A cubic electrode on a perovskite starts from one registry in both polarities, and otherwise each polarity has its own lowest interfaces. A change in their bonding can outweigh the imperfect screening, and reverse the sign. The barriers' changes on switching also miss our mark. Eight are a mean of 0.7 eV (130%) from measured ones, which is worse than guessing no change. SrRuO₃'s screening length on BaTiO₃ is 2.1 and 3.4 times two measured ones. An electrode twice as thick moved two stacks' changes by 0.05 eV (14 and 10%). Faces of nearly the same energy can have very different barriers, and the search can miss a lower one. Between HfO₂, Hf₀.₅Zr₀.₅O₂ and ZrO₂ on one electrode, beyond the usual shift between those films, 30% of the barriers differed by over 0.25 eV (14% of their mean), and the worst by 2.5 eV, which can reverse the change on switching. So such a difference may come from the face that was found, and not from the film or electrode."], "members": [{"member": "ending in PbO", "r²SCAN+rVV10": -0.7, "PBEsol": -0.63, "LDA": -0.69, "RPBE": -0.7, "TASK": -0.91}, {"member": "ending in TiO₂", "note": "It has doubts on a band edge that may pin a lower method.", "r²SCAN+rVV10": -0.89, "PBEsol": -0.87, "LDA": -0.88, "RPBE": -0.88, "TASK": -1.03}], "agreement": {"margin": 0.3, "all methods": {"on_each_member's_sign": {"agree": 2, "disagree": 0}, "on_each_pair's_order": {"agree": 0, "disagree": 0, "too_close_to_tell": 1}}, "PBEsol against r²SCAN+rVV10": {"on_each_member's_sign": {"agree": 2, "disagree": 0}, "on_each_pair's_order": {"agree": 0, "disagree": 0, "too_close_to_tell": 1}, "mean_difference": 0.045, "mean_absolute_difference_as_percent_of_the_mean_size": 5.7, "mean_absolute_difference_in_changes_between_members_as_percent_of_their_mean_size": null}, "LDA against r²SCAN+rVV10": {"on_each_member's_sign": {"agree": 2, "disagree": 0}, "on_each_pair's_order": {"agree": 0, "disagree": 0, "too_close_to_tell": 1}, "mean_difference": 0.01, "mean_absolute_difference_as_percent_of_the_mean_size": 1.3, "mean_absolute_difference_in_changes_between_members_as_percent_of_their_mean_size": null}, "RPBE against r²SCAN+rVV10": {"on_each_member's_sign": {"agree": 2, "disagree": 0}, "on_each_pair's_order": {"agree": 0, "disagree": 0, "too_close_to_tell": 1}, "mean_difference": 0.005, "mean_absolute_difference_as_percent_of_the_mean_size": 0.6, "mean_absolute_difference_in_changes_between_members_as_percent_of_their_mean_size": null}, "TASK against r²SCAN+rVV10": {"on_each_member's_sign": {"agree": 2, "disagree": 0}, "on_each_pair's_order": {"agree": 0, "disagree": 0, "too_close_to_tell": 1}, "mean_difference": -0.175, "mean_absolute_difference_as_percent_of_the_mean_size": 22.0, "mean_absolute_difference_in_changes_between_members_as_percent_of_their_mean_size": null}}}]}